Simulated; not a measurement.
{"formula": "Y2O3", "space_group": "Ia-3", "property": "vacancy", "of": {"defect": "Y vacancy", "site": ["Y", "24d", 0.2826, 0, 0.25], "charge": 0}, "method": {"name": "r²SCAN supercell, relaxed in a fixed cell", "program": "our DFT code", "known_error": "In 25 pure metals the vacancy's energy was 0.3 eV from the measured one on average and up to 1.1 eV off, and five vacancies other than O's in compounds with a gap were 0.2 to 1.1 eV too low; no alloy or metallic compound was checked, and of magnetic compounds only two oxides, whose O vacancies were 0.3 and 0.9 eV too high."}, "notes": ["It is in a supercell of 80 atoms that repeats every 10.6 Å.", "In the compound the chemical potential of Y is at most its element's, and wherever it is lower, the vacancy costs less by as much.", "Only the neutral defect was calculated, though in a crystal with a gap a charged one may cost less.", "An element's sites are numbered in the order in which the structure lists them.", "The remaining notes are on the crystal's structure and ground state.", "The gap in r²SCAN is typically 20 to 30% too narrow, by our tests."], "caution": "Some of these results are doubtful; see the notes after them.", "values": {"formation_energy_with_its_atom_put_in_its_element_eV": 13.9, "the_same_with_no_atom_moved_eV": 15.7, "element_as": "hcp Y (space group P6_3/mmc, ferromagnetic in r²SCAN, unlike the real metal; the moments lower that metal by about 40 meV per Y atom)", "change_of_net_moment_muB": 1.0}, "structure": {"cell": {"a": 10.61}, "sites": [["Y", "8a", 0, 0, 0], ["Y", "24d", 0.2826, 0, 0.25], ["O", "48e", 0.0983, 0.1408, 0.6299]], "relaxed_in": "r²SCAN", "starting_structure": "a measured one from the Crystallography Open Database"}, "ground_state": {"method": "r²SCAN", "program": "our DFT code", "energy_above_hull_meV_per_atom": 0, "magnetic_order": "none"}, "notes_on_the_results": {"notes": ["Of the sites that DFT relaxed, the cheapest is Y2.", "Relaxing moves the nearest atoms: 6 O by between 0.23 Å inwards and 0.33 Å outwards. That counts only the distance from the site, and the whole move is up to 0.94 Å. The distances that shorten by 0.4 Å or more, to under 3.6 Å, are 1 O–O from 3.12 to 1.33 Å, 2 O–Y from 4.00 to 3.44 Å, 4 O–Y from 4.20 to 3.46 Å and 4 O–O from 3.49 to 3.05 Å.", "The crystal's gap in r²SCAN is 4.67 eV, and the vacancy leaves 2.0 electrons in it, about 0.3 eV above the valence band, and 1.0 empty states in it, about 1.3 eV above the valence band. Further empty levels lie down to about 0.1 eV under the conduction band, and further filled levels lie up to about 0.1 eV above the valence band.", "Many real oxides, nitrides and halides trap a hole on one or two anions beside a cation's vacancy, and a functional without exact exchange tends to spread it. So such a vacancy's empty levels may lie much deeper in the gap, and nothing here shows that it is a shallow acceptor.", "A learned potential (PET-OMat) gave DFT its first guesses. It also pushed the atoms around this vacancy to look for other minima, and the lowest that it reached in that way led DFT to the form that counts. Such a search can miss a still lower one. Six further starting structures for DFT had a new bond between two of the vacancy's anions. Those gave no clearly lower form. Also relaxed: Y1 from a pushed guess, 0.64 eV higher (its largest move is O's 1.59 Å and its shortest new contact is O–O at 1.35 Å); Y2 from a starting structure with bonded anions, 0.78 eV higher (its largest move is O's 1.66 Å, its shortest new contact is O–O at 1.37 Å and its highest filled level lies about 0.4 eV above the valence band); Y2 from its first guess, 1.00 eV higher (its largest move is O's 0.33 Å); Y2 from a starting structure with bonded anions, 1.03 eV higher; Y1 from its first guess, 1.05 eV higher; Y2 from a starting structure with bonded anions, 1.08 eV higher.", "The remaining notes are on the crystal's structure and ground state.", "Only estimates put some other structures of this formula higher, so one may still be lower. They rest partly on a stored DFT result in ABINIT's r²SCAN, shifted by a fit to the scale of our DFT code's r²SCAN, and partly on structures that a learned potential relaxed, and DFT didn't."]}, "run_times": {"this_property": ["The learned potential PET-OMat, relaxations of a supercell with a vacancy (79 atoms, 2 defect positions): 53 s on 16 vCPUs (AMD EPYC).", "Our DFT code, r²SCAN relaxation in a fixed cell, 23 runs (4 k-points): from 16 s (79 atoms, 4 steps) to 98 s (79 atoms, spin-polarised, 11 steps) on 16 vCPUs, summing to 21 min.", "Our DFT code, r²SCAN single point, 29 runs (79 atoms, spin-polarised): from 17 s (4 k-points) to 95 s (3×3×3 k-mesh) on 16 vCPUs (AMD EPYC), summing to 18 min.", "Our DFT code, r²SCAN single point, 2 runs (40 atoms): 14 s (54 k-points) and 16 s (2×2×2 k-mesh) on 4 vCPUs.", "Together these used 11 vCPU-hours.", "Its runs, timed or not, include those on the perfect crystal, but not any shared ones behind its element's energy."]}}